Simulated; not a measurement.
{"film": "amorphous MgSiO₃", "guest": "Co", "charge": "0", "method": "Plane-wave PAW DFT in our DFT code, at Γ, in fixed periodic cells with one added atom of the guest. Many starts were proposed by a learned potential, and r²SCAN found every structure here, with a cutoff of 330 eV, coarse grids and a held total spin. Energies are single points at those structures, with a free spin and the program's search for lower electronic states, in r²SCAN, r²SCAN+rVV10 and PBEsol at 570 eV, and in HSE06 and DD-PBE0 at 510 eV. (The cutoffs are smooth, and the program's warnings quote their upper ends, 10% higher.) Another method may prefer another site, spin or path than r²SCAN's. DD-PBE0 is PBE0 with 1/ε∞ of exact exchange, here 0.4. A full shell with a wide gap was tested for a magnetic state only in r²SCAN. There is no spin–orbit coupling, and no thermal or zero-point term. A cell's highest filled and lowest empty Kohn–Sham levels are given where they lie at the guest, shifted for its images, which can put them outside the gap.", "cells": "The film is modelled by 5 periodic cells, with no surface, which were chosen from 8 for a low energy and a wide gap. They were quenched from the melt, with springs to keep hot anions from pairing: 5 by the learned potential NEP89, under 1 GPa, at a median of about 9 K/ps. The learned potential PET-MAD-S 1.6 then annealed each briefly and kept whichever of 210 or more local disturbances lowered it, and r²SCAN+rVV10 relaxed it to zero stress. This record uses 2 of them.", "check_against_measurements": "This film and charge haven't been checked. In the method's main check, which it missed, singly charged ions' barriers in SiO₂ and As₂Se₃ were about a quarter too low. Six looser comparisons were from 56% too low to 31% too high, and four disputed or doubtful measurements were missed by factors of 2 to 9.", "known_errors": "Cells' barriers scatter by a median 21% of their mean. A missed chain leaves a barrier too high, and a missed site too low. Searched twice as hard from another seed, 11 barriers under 2.8 eV moved by a mean of 7% (37% at worst). Higher ones are usually too high: 11 moved by a mean of 12% (39% at worst), mostly downwards. The RPA, at r²SCAN's structures, differed from 113 full shells' barriers by a mean of 4%, and VASP's r²SCAN from 14 barriers by 1%. In cells four times as large, 9 barriers at charge +1 moved by a mean of 1.4%, and 3 other saddles weren't found again. Real films have rarer and deeper traps, and other defects, than a few small cells do.", "film_alone": {"atoms_in_a_cell": {"Mg": 22, "O": 66, "Si": 22}, "density_g_per_cm3": 2.81, "r²SCAN_permittivity_at_Γ_as_a_median_of_three_cells": {"static": 7.14, "optical": 2.53}, "gap_at_Γ_eV": {"r²SCAN": 4.49, "r²SCAN+rVV10": 4.39, "PBEsol": 3.8, "HSE06": 5.57, "DD-PBE0": 7.84}}, "definitions": "A cell's barrier is the highest top on the lowest chain of hops found that takes the guest from its lowest site to a site at least 10 Å away, and counts from the lowest site. The search, in r²SCAN, pulled the guest from the low sites in many directions, ran elastic bands between some of them, converged the saddles that mattered, and relaxed to both sides of each. The other methods were run only at the first site and r²SCAN's one or two highest tops, so they can miss their own highest. It's that atom's own barrier, with no field and no other defect. The charge is the whole cell's, and the barrier has no correction for its images. The film's strain energy is that of its atoms as they stand, with the guest taken away, over the untouched film. Its lasting change compares the last site with the first, each emptied and relaxed. Two of the film's atoms count as bonded up to 0.33 Å over their covalent radii's sum, unless both are Si, Ge, B or P and they share two or more N, O or C neighbours. A bond is listed as broken or made only if their distance also changes by over 0.5 Å, and a metal's contacts with metals, Si or Ge aren't listed.", "this_charge's_mean_energy_over_the_stablest_at_mid-gap_eV": {"r²SCAN": 2.02, "HSE06": 3.12}, "mean_barrier_eV": {"r²SCAN": 1.43, "r²SCAN+rVV10": 1.43, "PBEsol": 1.36, "HSE06": 1.56, "DD-PBE0": 1.78}, "methods_spread_percent_of_r²SCAN's": 29, "methods_agree_on_the_cells'_order": false, "rates": {"about": "log₁₀ of the rate a second of such a move, from each method's mean barrier, with an assumed prefactor of 10¹³ a second, no field, and the film and the charge unchanged. An error of 0.2 eV is 1.5 powers of ten at 400 °C.", "100 °C": {"r²SCAN": -6.3, "r²SCAN+rVV10": -6.3, "PBEsol": -5.4, "HSE06": -8.1, "DD-PBE0": -11.0, "r²SCAN's_slowest_and_fastest_cells": [-7.7, -5.0]}, "400 °C": {"r²SCAN": 2.3, "r²SCAN+rVV10": 2.3, "PBEsol": 2.8, "HSE06": 1.3, "DD-PBE0": -0.3, "r²SCAN's_slowest_and_fastest_cells": [1.5, 3.0]}}, "by_cell": {"cell 1": {"search": "423 pulls and 16 bands met 82 sites and 22 converged saddles, in 9,858 force calls, of which the last 3,741 gained little or nothing.", "barrier_eV": {"r²SCAN": 1.33, "r²SCAN+rVV10": 1.35, "PBEsol": 1.3, "HSE06": 1.52, "DD-PBE0": 1.88}, "r²SCAN": {"lowest_site": {"film's_bonds_changed": {"broken": {"Mg–O": 3}, "made": {"Mg–O": 3}}, "neighbours_Å": "O 1.99, O 2.19, O 2.31, Mg 2.65", "guest's_Bader_charge_e": 0.11, "cell's_moment_μB": 1.0, "guest's_Hirshfeld_moment_μB": 1.48, "highest_filled_level": {"over_the_film's_valence_edge_eV": 3.29, "share_on_the_guest": 0.71}, "film's_strain_energy_eV": 1.38, "atoms_within_3.6_Å_of_the_guest_xyz": "O -1.26 0.03 -1.54; O 1.04 -1.67 0.95; O 1.92 1.09 0.67; Mg -1.08 2.39 0.36; Mg 0.29 0.02 -3.08; Mg 0.30 -1.70 2.68; Mg 3.14 0.24 -0.62; Si -2.33 1.20 -2.08; O 2.29 -0.05 -2.46; Si 2.01 -2.73 0.27; O -1.69 -1.90 2.26; O 1.10 0.04 3.24; O -1.31 -2.95 -1.13; Si 1.85 2.56 1.40; O 0.33 3.06 1.58; Mg -3.00 -1.34 -1.20; O -2.16 2.58 -1.25"}, "highest_top": {"distance_from_the_lowest_site_Å": 8.0, "film's_bonds_changed_since_then": {"broken": {"Mg–O": 3}, "made": {"Mg–O": 4}}, "neighbours_Å": "O 1.90, O 2.06, Si 2.15, O 2.18, O 2.41, Mg 2.70", "guest's_Bader_charge_e": 0.15, "cell's_moment_μB": 1.0, "guest's_Hirshfeld_moment_μB": 1.23, "highest_filled_level": {"over_the_film's_valence_edge_eV": 2.29, "share_on_the_guest": 0.75}, "lowest_empty_level": {"over_the_film's_valence_edge_eV": 4.18, "share_on_the_guest": 0.26}, "film's_strain_energy_eV": 2.46, "atoms_within_3.6_Å_of_the_guest_xyz": "O 1.31 -0.02 -1.37; O -1.15 -1.52 0.78; Si -1.49 -1.26 -0.91; O -1.05 0.92 1.68; O 2.14 0.06 1.10; Si -1.38 -0.63 2.13; Si 2.65 -0.33 -0.38; Mg 0.98 1.08 2.27; Si 0.54 -0.40 -2.79; O -1.04 -0.81 -2.58; O 0.01 -0.84 3.00; O -2.97 -0.51 -0.98; Mg -2.43 1.49 -1.78; O -1.72 -2.84 -1.30"}, "hops": [{"top_eV": 1.2, "neighbours_at_the_top_Å": "O 2.15, O 2.19, O 2.37, Mg 2.54", "next_site_eV": 1.15, "neighbours_there_Å": "O 2.17, O 2.17, O 2.21, Mg 2.42", "guest_moves_Å": 4.5, "film's_largest_move_Å": 1.6, "lesser_sites_passed": 3}, {"top_eV": 1.16, "neighbours_at_the_top_Å": "O 2.14, O 2.16, Mg 2.57", "next_site_eV": 0.34, "neighbours_there_Å": "O 2.06, O 2.29, O 2.38, O 2.44, Mg 2.88", "guest_moves_Å": 2.4, "film's_largest_move_Å": 0.7, "lesser_sites_passed": 1}, {"top_eV": 0.4, "neighbours_at_the_top_Å": "O 2.00, O 2.19, Mg 2.79", "next_site_eV": 0.46, "neighbours_there_Å": "O 2.03, O 2.15, O 2.29, Mg 2.66", "guest_moves_Å": 1.5, "film's_largest_move_Å": 0.2}, {"top_eV": 1.33, "neighbours_at_the_top_Å": "O 1.90, O 2.06, Si 2.15, O 2.18, O 2.41, Mg 2.70", "next_site_eV": 0.62, "neighbours_there_Å": "O 1.92, O 2.09, Mg 2.73", "guest_moves_Å": 5.6, "film's_largest_move_Å": 0.5, "lesser_sites_passed": 3}], "film's_bonds_changed_at_the_end": {"broken": {"Mg–O": 5}, "made": {"Mg–O": 4}}, "lasting_change_in_the_film_eV": -0.15}}, "cell 2": {"search": "12 paths that a learned potential proposed, 285 pulls (9 of them drawing together atoms of the film that had lost a bond) and 23 bands met 129 sites and 31 converged saddles, in 11,093 force calls, of which the last 4,019 gained little or nothing.", "barrier_eV": {"r²SCAN": 1.53, "r²SCAN+rVV10": 1.52, "PBEsol": 1.42, "HSE06": 1.6, "DD-PBE0": 1.67}, "r²SCAN": {"lowest_site": {"film's_bonds_changed": {"broken": {"Mg–O": 8, "Si–O": 2}, "made": {"Mg–O": 8, "Si–O": 1}}, "neighbours_Å": "O 1.78, O 1.84, Si 2.20", "guest's_Bader_charge_e": 0.32, "cell's_moment_μB": 1.0, "guest's_Hirshfeld_moment_μB": 1.08, "highest_filled_level": {"over_the_film's_valence_edge_eV": 2.53, "share_on_the_guest": 0.81}, "film's_strain_energy_eV": 4.42, "atoms_within_3.6_Å_of_the_guest_xyz": "O -0.24 0.22 1.75; O 0.11 -0.52 -1.76; Si -0.71 1.84 -0.97; O 0.60 -2.26 1.12; Mg -2.16 -0.29 1.53; Si 1.35 -1.52 -2.02; Mg 1.01 -1.03 2.59; O -2.01 1.33 -1.84; Mg -0.72 2.07 2.12; O 2.75 -0.86 -1.43; O 0.34 2.70 -1.79; O -1.32 3.05 0.22; Mg -1.26 -0.08 -3.16; O 1.11 -2.98 -1.29; O 1.03 3.09 1.33; O -3.56 -0.39 0.20"}, "highest_top": {"distance_from_the_lowest_site_Å": 1.8, "film's_bonds_changed_since_then": {"broken": {"Si–O": 1}, "made": {"Mg–O": 1, "Si–O": 1}}, "neighbours_Å": "O 1.93, O 2.17, O 2.21, Si 2.23, Mg 2.75", "guest's_Bader_charge_e": 0.18, "cell's_moment_μB": 1.0, "guest's_Hirshfeld_moment_μB": 1.25, "highest_filled_level": {"over_the_film's_valence_edge_eV": 3.03, "share_on_the_guest": 0.79}, "film's_strain_energy_eV": 1.77, "atoms_within_3.6_Å_of_the_guest_xyz": "O -1.77 -0.57 0.54; O 1.90 1.04 -0.18; O -0.27 1.98 0.93; Si -1.60 0.16 -1.54; Si 1.31 1.81 1.17; Mg -0.45 -1.88 1.95; O -0.98 1.50 -2.14; Mg -2.20 1.16 1.51; O 1.26 -1.81 -1.91; O -1.28 -1.28 -2.39; O 1.70 0.92 2.45; Si 3.24 0.05 -0.23; O 3.02 -1.16 0.76; Mg -0.88 3.18 -1.19; Si -0.14 -2.44 -2.51; O -0.90 -3.34 0.75"}, "hops": [{"top_eV": 1.23, "neighbours_at_the_top_Å": "O 1.80, Si 2.20, O 2.41, O 2.45", "next_site_eV": 0.79, "neighbours_there_Å": "O 1.78, O 1.94, Si 2.19, Mg 2.47", "guest_moves_Å": 1.6, "film's_largest_move_Å": 0.8, "lesser_sites_passed": 3}, {"top_eV": 1.53, "neighbours_at_the_top_Å": "O 1.93, O 2.17, O 2.21, Si 2.23, Mg 2.75", "next_site_eV": 0.33, "neighbours_there_Å": "O 2.15, O 2.23, O 2.30, O 2.31, Si 2.51, Mg 2.84", "guest_moves_Å": 0.9, "film's_largest_move_Å": 1.3}, {"top_eV": 0.97, "neighbours_at_the_top_Å": "O 1.92, O 1.98, O 2.42", "next_site_eV": 0.13, "neighbours_there_Å": "O 1.88, O 1.89, Si 2.13, O 2.35", "guest_moves_Å": 2.0, "film's_largest_move_Å": 0.7, "lesser_sites_passed": 1}, {"top_eV": 0.74, "neighbours_at_the_top_Å": "O 1.87, O 1.92, O 2.34", "next_site_eV": 0.3, "neighbours_there_Å": "O 1.91, O 2.09", "guest_moves_Å": 1.9, "film's_largest_move_Å": 0.6, "lesser_sites_passed": 1}, {"top_eV": 1.4, "top_is": "the highest point of a pull or a band, as no saddle converged", "neighbours_at_the_top_Å": "O 2.00, O 2.08, Si 2.30, O 2.37, Mg 2.47", "next_site_eV": 0.29, "neighbours_there_Å": "O 1.95, O 2.05, O 2.06, Si 2.21, O 2.49", "guest_moves_Å": 4.6, "film's_largest_move_Å": 0.9, "lesser_sites_passed": 2}, {"top_eV": 1.11, "neighbours_at_the_top_Å": "O 1.98, O 2.01, O 2.42, O 2.50, Si 2.56", "next_site_eV": 0.61, "neighbours_there_Å": "O 1.98, O 2.13, Si 2.29, O 2.31, O 2.42, Si 2.52", "guest_moves_Å": 2.2, "film's_largest_move_Å": 1.4}], "film's_bonds_changed_at_the_end": {"broken": {"Mg–O": 3, "Si–O": 2}, "made": {"Mg–O": 5, "Si–O": 2}}, "lasting_change_in_the_film_eV": 0.02}}}, "doubts": ["Some of these results are doubtful; see the notes after them."], "notes_on_the_results": {"doubts": ["At the lowest site in cell 1, the state in HSE06 and DD-PBE0 has a moment of about 3 μB, but the structure was found with 1.", "At the lowest site in cell 1, the program questions the state or energy in HSE06 and DD-PBE0 (changed_orbitals)."]}, "run_times": ["further relaxations at one charge, in r²SCAN at the searches' cutoff, in our DFT code, 2 runs (111 atoms): 143 to 196 s each on one H100.", "a stretch of the search for hops, in r²SCAN at the searches' cutoff, in our DFT code, 3 runs (111 atoms): 1,163 to 3,712 s each on one H100.", "single points in r²SCAN, with the search for lower states, in our DFT code, 8 runs (110 to 111 atoms): 54 to 1,423 s each on 8 vCPUs (AMD EPYC 9755).", "single points in r²SCAN, then r²SCAN+rVV10, then PBEsol, with the search for lower states, in our DFT code, 6 runs (111 atoms): 194 to 413 s each on 8 vCPUs (AMD EPYC 9755).", "single points in HSE06, then DD-PBE0, with the search for lower states, in our DFT code, 6 runs (111 atoms): 31 to 52 s each on one H100.", "relaxations of the film with the guest taken out, in r²SCAN at the searches' cutoff, in our DFT code, 2 runs (110 atoms): 189 to 251 s each on 4 vCPUs (AMD EPYC 9755).", "searches for saddles and their ends with a learned potential, and not DFT, 2 runs (111 atoms): 289 to 466 s each on one shared H100.", "saddles from proposed paths, in r²SCAN at the searches' cutoff, in our DFT code (111 atoms): 738 s on one H100."]}